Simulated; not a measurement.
{"material": "amorphous C₆₁N₂₂Si₁₇ at 3.055 g/cm³", "family": "covalent amorphous films", "design": {"base": "C", "second": "N", "second_percent": 22, "third": "Si", "third_percent": 17, "fourth": null, "fourth_percent": 0, "packing": 94}, "nominal_atomic_percent": {"C": 61.0, "N": 22.0, "Si": 17.0}, "method": "Learned potentials (NEPs) cooled 6 melts of about 100 atoms (starting temperature 4800 to 5000 K) at 11 to 170 K/ps, at the design's density. Of several coolings of each, the amorphous one of lowest energy was annealed by the learned potential PET-MAD. The amorphous ones were 4 from NEP89. r²SCAN+rVV10 then relaxed each glass's atoms at 0 K. Springs hindered gas molecules from forming while it was hot, and where there is Si they also hinder any O from bonding to C or H. The density is an input. So fast a quench leaves far more dangling bonds than a real film has, and the composition may really crystallise or unmix. VASP then calculated the cells in r²SCAN+rVV10 at one k-point, without spin. A cell counts as relaxed if no force is over 0.15 eV/Å. A learned potential proposes how the ions follow a strain or a field, and directions in which it slides are pinned. That can leave one cell's modulus a fifth too high. The moduli are Voigt's averages, an upper bound. Neighbours are counted within 0.4 Å of the sum of their covalent radii but not across four-membered rings, and their means are over the atoms other than hydrogen. The mean bond length averages each kind of bond's median, and leaves out bonds to hydrogen. The formation energy is from the elements' crystals and molecules, whose runs had their own cutoff and k-meshes, with no correction. The electrons' responses are plain r²SCAN's. The spectrum is of independent electrons on a finer mesh, with the empty bands raised by HSE06's shift. The index is at 633 nm, from ε∞ in a finite field, with that spectrum's dispersion. A defect's absorption can pull a cell's index below √ε∞.", "check_against_measurements": {"summary": "Against measurements on deposited films, at their measured densities, this method's mean error, and its root-mean-square error in a change, were: Young's modulus 15% high and 31% (9 cases, and 4 with no value); index 31% high and 76% (10 cases, and 7 with no value); dielectric constant κ 4% low and 23% (13 cases, and 1 with no value). Over amorphous materials of all sorts, they were 1% high and 2% for 50 bond lengths, and 1% high and 13% for 53 coordination numbers. The index did no better than predicting no change. No formation energy or thermal conductivity was compared.", "properties": {"Young's modulus": {"bar": "missed, with an error in a change of 31%, against a bar of 22% and 143% for predicting no change", "least_change_taken_as_resolved": "37%"}, "dielectric constant κ": {"bar": "missed, with an error in a change of 23%, against a bar of 15% and 40% for predicting no change", "least_change_taken_as_resolved": "27%"}, "mean bond length": {"bar": "missed, with an error in a change of 2.7% among films, against a bar of 2% and 22% for predicting no change", "least_change_taken_as_resolved": "4%"}, "mean coordination number": {"bar": "missed, with an error in a change of 13% (15% among films), against a bar of 10% and 69% for predicting no change", "least_change_taken_as_resolved": "17%"}}, "failed": {"refractive index": "an error in a change of 76%, against a bar of 3.5% and 18% for predicting no change"}}, "caution": "Some of these results are doubtful; see the notes after them.", "density_g_per_cm3": {"mean": 3.055, "standard_error": 0.0, "cells": 4}, "youngs_modulus_gpa": {"mean": 374.736, "standard_error": 18.176, "cells": 4}, "mean_coordination": {"mean": 3.43, "standard_error": 0.026, "cells": 4}, "mean_bond_length_angstrom": {"mean": 1.593, "standard_error": 0.007, "cells": 4}, "formation_energy_ev_per_atom": {"mean": 0.102, "standard_error": 0.016, "cells": 4}, "pressure_gpa": {"mean": 8.417, "standard_error": 1.599, "cells": 4}, "reuss_lower_bound_on_youngs_modulus_gpa": 337.502, "neighbours": {"C": {"C": {"number": 2.918, "median_distance_angstrom": 1.477}, "N": {"number": 0.193, "median_distance_angstrom": 1.412}, "Si": {"number": 0.262, "median_distance_angstrom": 1.876}}, "N": {"C": {"number": 0.534, "median_distance_angstrom": 1.412}, "Si": {"number": 2.455, "median_distance_angstrom": 1.726}}, "Si": {"C": {"number": 0.941, "median_distance_angstrom": 1.876}, "N": {"number": 3.176, "median_distance_angstrom": 1.726}, "Si": {"number": 0.088, "median_distance_angstrom": 2.545}}}, "notes_on_the_results": {"known_limit": "A later test found that the cells of amorphous C₆₁N₂₂Si₁₇ at 3.055 g/cm³ (a packing of 94) have partly unmixed. On average, C is 88% of the atoms in a cell's richer half and 31% in the other, where a random mix would give about 69% and 53%. The means over the cells may therefore depend on their size, and needn't be a uniform film's. ", "remarks": ["2 of the 6 melts ended with crystallites or stacked layers, and are left out.", "Cell 1 gave no response to a field. Its ε∞ was very uneven or far too large, as a level in the gap can make it, and is left out.", "Cell 4 gave no response to a field. Its ε∞ was very uneven or far too large, as a level in the gap can make it, and is left out.", "HSE06's highest filled and lowest empty levels at Γ, which may be a defect's, lie 0.82, 0.58 eV apart in the cells. It puts the six levels on each side of the gap 0.64 eV further apart, on average, than r²SCAN does."]}, "run_times": ["melt and quenches on learned NEPs in LAMMPS, and an anneal on PET-MAD-S 1.6, 6 runs (100 atoms): 5,034 to 5,459 s each on 4 vCPUs (AMD EPYC).", "r²SCAN+rVV10 relaxation in VASP, 4 runs (100 atoms): 281 to 449 s each on 16 vCPUs (AMD EPYC, Intel Xeon).", "r²SCAN response to a field in VASP, 2 runs (100 atoms): 1,363 to 1,969 s each on 16 vCPUs (AMD EPYC).", "r²SCAN+rVV10 force constants in VASP (100 atoms): 481 s on 16 vCPUs (AMD EPYC).", "r²SCAN+rVV10 elastic constants in VASP, 4 runs (100 atoms): 570 to 691 s each on 16 vCPUs (AMD EPYC).", "HSE06 levels in VASP, 2 runs (100 atoms): 55 to 97 s each on 16 vCPUs (AMD EPYC, Intel Xeon).", "r²SCAN optical spectrum in VASP, 2 runs (100 atoms): 278 to 356 s each on 16 vCPUs (AMD EPYC).", "r²SCAN+rVV10 force constants in VASP, with no result: 358 s on 16 vCPUs (AMD EPYC)."]}